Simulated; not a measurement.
{"formula": "Ba3Y2MoO9", "space_group": "C2/c", "property": "relaxed structure and formation energy", "method": {"name": "r²SCAN", "program": "dft", "known_error": "On oxides and halides in our tests, it missed measured formation enthalpies by 0.07 eV per atom and volumes by 1% on average. Its competing phases and elements may have used any of our builds. Put on one zero, their energies agreed within 0.13 meV per atom in nine of ten, but about one magnetic run in fifty ended in another state."}, "notes": ["A learned potential took the relaxation's first steps, and DFT finished it. No distortion of lower symmetry was looked for, except any that an order of spins or orbitals brings, so the crystal may be unstable against one.", "The hull is built from a list of measured and predicted phases of these elements, in the same method. Most of those were relaxed by a learned potential and then loosely by DFT, which in a few left the potential's cell as it was.", "In our tests the cohesive energies of 22 transition metals missed by 0.4 eV per atom on average, and a compound carries its elements' errors in proportion.", "A label such as Ba1 counts that element's sites, in the structure's order.", "The formation energy is relative to bcc Ba, hcp Y (ferromagnetic in r²SCAN, unlike the real metal; the moments lower that metal by about 40 meV per Y atom), bcc Mo and O₂ molecules.", "The gap in r²SCAN is typically 20 to 30% too narrow, by our tests."], "structure": {"cell": {"a": 10.475, "b": 5.981, "c": 14.75, "beta": 90.59}, "sites": [["Ba", "4e", 0, 0.0021, 0.25], ["Ba", "8f", 0.1657, 0.4988, 0.4132], ["Y", "8f", 0.1677, 0.4979, 0.6669], ["Mo", "4a", 0, 0, 0], ["O", "4e", 0, 0.4862, 0.25], ["O", "8f", 0.065, 0.2598, 0.5623], ["O", "8f", 0.0895, 0.1951, 0.0837], ["O", "8f", 0.1494, 0.0023, 0.4239], ["O", "8f", 0.23, 0.1955, 0.7338]], "relaxed_in": "r²SCAN", "before_relaxation": {"source": "a guess, made by putting other elements into another crystal's structure, and relaxing or resizing it with learned potentials", "space_group": "C2/c", "cell": {"a": 10.466, "b": 5.988, "c": 14.746, "beta": 90.59}, "sites": [["Ba", "4e", 0, 0.0022, 0.25], ["Ba", "8f", 0.1655, 0.499, 0.4134], ["Y", "8f", 0.1677, 0.4979, 0.6667], ["Mo", "4a", 0, 0, 0], ["O", "4e", 0, 0.4876, 0.25], ["O", "8f", 0.0653, 0.2585, 0.563], ["O", "8f", 0.089, 0.1966, 0.0834], ["O", "8f", 0.1495, 0.0026, 0.424], ["O", "8f", 0.2308, 0.196, 0.7336]]}}, "values": {"formation_energy_eV_per_atom": -3.191, "energy_above_hull_meV_per_atom": 0, "cohesive_energy_eV_per_atom": 6.23, "band_gap_eV": 2.43, "gap_is_direct": false, "least_direct_gap_eV": 2.49, "density_g_per_cm3": 5.96, "volume_Å3_per_atom": 15.4, "magnetic_order": "none", "dimensions_of_bonding": 3, "is_polar": false, "nearest_neighbours_Å": {"Mo–O": 1.93, "Y–O": 2.15, "Ba–O": 2.7}, "neighbours": {"Ba1 and Ba2": "12 O at 2.70 to 3.36 Å [distorted BaO₁₂ cuboctahedron]", "Y": "6 O (1 at 2.15, 2 at 2.16 and 3 at 2.35 Å) [YO₆ octahedron, angles 86 to 95°]", "Mo": "6 O (4 at 1.93 and 2 at 1.94 Å) [MoO₆ octahedron]", "O1": "2 Y at 2.15 Å (175° apart) and 4 Ba (1 at 2.90, 2 at 2.95 and 1 at 3.09 Å)", "O2": "1 Mo at 1.93 Å, 1 Y at 2.35 Å and 4 Ba (2 at 2.84, 1 at 3.23 and 1 at 3.26 Å)", "O3 and O4": "1 Mo at 1.93 to 1.94 Å, 1 Y at 2.35 Å and 4 Ba at 2.82 to 3.23 Å", "O5": "2 Y at 2.16 Å (156° apart) and 4 Ba (2 at 2.70, 1 at 3.29 and 1 at 3.36 Å)"}, "shortest_distances_of_other_pairs_Å": {"Ba–Y": 3.63, "Ba–Mo": 3.69}, "lowest_mixture_of_other_formulas": [{"formula": "Ba2MoO5", "space_group": "Pna2_1", "share_of_atoms": 0.533, "formation_energy_eV_per_atom": -2.823, "structure_is_by_analogy": true}, {"formula": "BaY2O4", "space_group": "Pnma", "share_of_atoms": 0.467, "formation_energy_eV_per_atom": -3.585, "structure_is_from": "the Materials Project"}], "energy_above_that_mixture_meV_per_atom": -12}, "notes_on_the_results": {"notes": ["Through its 12 O, Ba1 shares faces with 6 Ba, 6 Y and 2 Mo, and corners with 12 Ba. Through its 12 O, Ba2 shares faces with 6 Ba, 5 Y and 3 Mo, and corners with 12 Ba. Through its 6 O, Y shares faces with 8 Ba, and corners with 3 Y (Y–O–Y 156 to 175°) and 3 Mo. Through its 6 O, Mo shares faces with 8 Ba, and corners with 6 Y.", "Another structure of this formula, one built by analogy with a form of Ba₃Lu₂MoO₉, in space group P-3m1, lies 9 meV per atom above the crystal.", "The relaxed crystal is itself among the listed phases, one built by analogy with a form of Ba₃Er₂MoO₉.", "No moments survive from a start with parallel spins.", "The band gap is indirect, from a point near k = (1, 0.07, 0) to the zone-boundary point k = (0.5, 0.5, 0). The least direct gap lies at the zone-boundary point k = (0.5, 0.5, 0). Here k is in the reciprocal axes of the conventional cell."]}, "run_times": {"relaxation_and_ground_state": ["The learned potential PET-MAD, first guess at the structure, which DFT may not use (30 atoms): 20 s on 4 vCPUs (AMD EPYC).", "r²SCAN single point, 2 runs (30 atoms): 11 s (24 k-points, spin-polarised) and 15 s (80 k-points) on 16 vCPUs (AMD EPYC).", "r²SCAN relaxation (30 atoms, 24 k-points, 4 steps): 14 s on 16 vCPUs (AMD EPYC).", "r²SCAN single point with band energies, 2 runs (30 atoms, 24 k-points): 16 s (bands at 50 k-points) and 18 s (bands at 38 k-points) on 16 vCPUs (AMD EPYC).", "Together these used 21 vCPU-minutes."]}}